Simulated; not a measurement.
{"formula": "Zr2ZnGe2", "space_group": "C2/m", "property": "orbital make-up of the electronic states", "method": {"name": "r²SCAN, with Löwdin's projections of the states", "program": "our DFT code", "known_error": "In our tests on 61 crystals, our DFT code and VASP agreed within 0.05 eV on a centre and 1 point on a share nine times in ten, but another choice of orbitals often changes a share by 10 to 60% of itself, and typically moves a centre by 0.1 eV, or by 0.3 for an early metal's d and 0.7 for a metal's p."}, "notes": ["Our DFT code projects the states on free atoms' orbitals, made orthogonal by Löwdin's method, and our own script averages over energy, so counts and shares are approximate.", "A shell's centre is the mean energy of the middle 80% of its filled states, over all its element's atoms, and its marks are the means around their 10% and 90% points. Its count includes its share of the bonds, so a formally empty shell has one too.", "In our tests against measurement (in arXiv:1505.05245 and arXiv:2007.11150), r²SCAN put the d states of Zn and Cd 1.6 to 3.2 eV too high.", "Energies are from the Fermi level, and states are counted down to −17 eV. A shell may have gaps between its marks, so its centre is a mean and needn't be a level. Weight in a distant band can pull a mark far out, and the centre too.", "Densities of states are of both spins, and are converged to about 5%, except beside narrow peaks and in dips. Those at the Fermi level are averaged over about 0.1 eV, so beside a steep edge they take in its tail.", "The rest of the states lies in shells that aren't named, such as most elements' outer s, or in no orbital, as between the atoms. Most metals' empty p shells aren't projected on, so their neighbours' counts and shares take in part of that weight."], "structure": {"cell": {"a": 10.353, "b": 3.917, "c": 9.764, "beta": 116.05}, "sites": [["Zr", "4i", 0.0135, 0, 0.1772], ["Zr", "4i", 0.1908, 0, 0.6071], ["Zn", "4i", 0.2976, 0, 0.171], ["Ge", "4i", 0.3578, 0, 0.9373], ["Ge", "4i", 0.4595, 0, 0.6063]], "relaxed_in": "r²SCAN", "starting_structure": "a calculated one from the Alexandria database"}, "values": {"filled_shells": {"Zr 4d": {"electrons_per_atom": 3.3, "centre_eV": -2.34, "lower_mark_eV": -6.7, "upper_mark_eV": -0.6}, "Zn 3d": {"electrons_per_atom": 9.9, "centre_eV": -8.17, "lower_mark_eV": -8.5, "upper_mark_eV": -7.8}, "Ge 4s": {"electrons_per_atom": 1.4, "centre_eV": -9.6, "lower_mark_eV": -11.4, "upper_mark_eV": -5.1}, "Ge 4p": {"electrons_per_atom": 3.2, "centre_eV": -3.73, "lower_mark_eV": -7.3, "upper_mark_eV": -1.7}}, "states_at_the_fermi_level_per_eV_per_atom": 0.23, "mean_states_per_eV_per_atom_in_ranges_from_the_fermi_level": {"−1.5 to 0 eV": 0.45, "−0.3 to 0 eV": 0.23, "0 to 0.3 eV": 0.27, "0 to 1.5 eV": 0.5}, "shares_at_the_fermi_level_percent": {"Zr 4d": 81, "Ge 4p": 10, "Ge 4s": 2, "Zn 3d": 1, "the rest": 7}, "states_at_the_fermi_level_per_eV_per_atom_of_its_element": {"Zr 4d": 0.46, "Zn 3d": 0.008, "Ge 4s": 0.009, "Ge 4p": 0.056}}, "ground_state": {"method": "r²SCAN", "program": "our DFT code", "energy_above_hull_meV_per_atom": 40, "magnetic_order": "none"}, "notes_on_the_results": {"notes": ["Within 1.5 eV of the Fermi level the density of states, per eV and atom and averaged over about 0.1 eV, is highest (0.76) at +1.30 eV. Within 1.5 eV of the Fermi level it is lowest (0.20) at −0.05 eV."]}, "run_times": {"this_property": ["Our DFT code, r²SCAN single point with density of states (10 atoms, 10×10×10 k-mesh, 18×18×18 k-mesh for the density of states): 2.0 min on 16 vCPUs (AMD EPYC)."]}}